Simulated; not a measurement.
{"formula": "Ca3SnO", "space_group": "Pm-3m", "property": "point defect", "of": {"defect": "Ni on Ca's site"}, "method": {"name": "r²SCAN supercell at one k-point, searched from several starting structures in PBEsol, corrected for its size, and set against HSE06's band edges", "program": "VASP 6.6.1, with our DFT code for the band edges and the permittivity, and pydefect 0.10.1 for the correction", "known_error": "Twenty-nine levels of Ti to Cu, nearly all in tetrahedral semiconductors, were 0.2 eV from measured ones on average, but both in gaps of over 3.5 eV were 0.8 too high; formation energies were 0.5 eV off for Schottky and Frenkel pairs, nearly all in halides, and a like calculation of neutral oxygen vacancies was 0.8 eV off."}, "notes": ["Charges from +2 to −2 were calculated, in a supercell of 50 atoms whose images lie 10.8 Å apart. There, at one mean-value k-point, away from Γ, VASP relaxed 22 defect structures with PBEsol, and then, with r²SCAN, the best at each charge that the defect held. A relaxation stops, often at its first step in the second functional, once it is predicted to gain under 4 meV more in the first or 8 meV in the second, and that gain is counted. One that runs out of steps may have up to 50 meV left. The size correction (after Kumagai and Oba) uses a static permittivity of 26, from our DFT code's perturbation theory with r²SCAN. That functional gives this crystal a direct gap of only 0.14 eV, so the permittivity is a rough one, from a coarse k-mesh that avoids the points of high symmetry.", "Where Ni has a partly filled d or f shell, its levels are less sure, since r²SCAN misplaces such a shell.", "O₂ is taken as no richer than at 1000 K and 1 bar, and all else is at 0 K.", "An electron that might trap itself beside it wasn't sought. Places off the site weren't searched at a charge of 0, and so small an ion may lie lower at one. Only the nearest neighbours are listed, so longer bonds may be left out.", "The values leave out spin–orbit coupling.", "The remaining notes are on the crystal's structure and ground state.", "With spin–orbit coupling a gap in r²SCAN is usually too narrow, so it needn't be nearer the real one than the gap without."], "caution": "Some of these results are doubtful; see the notes after them.", "structure": {"cell": {"a": 4.817}, "sites": [["Ca", "3c", 0, 0.5, 0.5], ["Sn", "1a", 0, 0, 0], ["O", "1b", 0.5, 0.5, 0.5]], "relaxed_in": "r²SCAN", "starting_structure": "a measured one from the Crystallography Open Database"}, "values": {"host_band_gap_eV": 0.37, "stable_charges": [0, -1, -2], "further_charges_may_be_stable": true, "transition_levels": [{"charges": "0/-1", "above_valence_band_eV": null, "below_conduction_band_eV": null}, {"charges": "-1/-2", "above_valence_band_eV": 0.02, "below_conduction_band_eV": 0.35}], "formation_energy_with_fermi_level_at_valence_band_top_eV": {"0": null, "-1": 2.1, "-2": 2.12}, "formation_energy_with_fermi_level_in_mid_gap_eV": 1.75, "growth_for_these_energies": {"favours_the_defect": "most", "chemical_potentials_from_elements_at_0_K_eV": {"Ni": -0.06, "Ca": -1.08}, "in_equilibrium_with": ["solid CaO from the Materials Project", "solid Ni₃Sn₂ from the Materials Project", "solid CaNi₄Sn₂ from the Materials Project"]}, "unpaired_electrons": {"-1": 1, "-2": 0}}, "ground_state": {"method": "r²SCAN", "program": "our DFT code", "energy_above_hull_meV_per_atom": 0, "magnetic_order": "none"}, "notes_on_the_results": {"notes": ["Aligned by the mean electrostatic potential, HSE06's valence-band top lies 0.14 eV below r²SCAN's, and its conduction-band bottom 0.09 eV above r²SCAN's, whose gap is 0.14 eV with the supercell's settings. Unless it is said below, a deep level stays put while those edges move, so its depth changes by that edge's shift.", "The level (0/−1) isn't given: a further hole may well be held like the one before it, but this method can't show how deeply. It isn't known whether the defect can turn positive.", "At a charge of −1, with one unpaired electron and 80% of the atoms' spin on one Ni, it has 2 Sn at 2.55 Å and 3 Ca at 2.67 to 2.98 Å, where Ca had 2 O at 2.41 Å and 4 Sn at 3.41 Å (of which 2 Sn are now 4.91 to 4.94 Å away and 2 O are now 3.17 Å away), and lies 1.8 Å off the site. At a charge of −2, it has 2 Sn at 2.56 Å and 3 Ca at 2.59 to 2.87 Å, where Ca had 2 O at 2.41 Å and 4 Sn at 3.41 Å (of which 2 Sn are now 4.98 Å away and 2 O are now 3.23 Å away), and lies 1.8 Å off the site.", "These further numbers aren't settled. By r²SCAN's own states, at +2, +1, 0, −1 and −2, (0/−1) lies 0.57 eV inside the valence band. A carrier in a wide orbital is counted from its band edge there, and moves with it from r²SCAN to HSE06. The energy of so spread a hole depends on the cell. At its one k-point, the perfect crystal's highest filled level lies 0.65 eV below the valence-band top.", "These numbers aren't settled, and are only for information. With the Fermi level at the valence-band top, the formation energy came out at 2.09 eV or less at a charge of 0. A bound isn't a run's energy, but that of the next charge with a weakly bound carrier added.", "With the Fermi level at the valence-band top, the formation energy is 3.36 eV at a charge of +1. By these runs that charge is never stable, and in a larger cell the defect may not keep it.", "The remaining notes are on the crystal's structure and ground state.", "In r²SCAN, a gap as narrow as this crystal's is often half the real one, or less."]}, "run_times": {"this_property": ["Our DFT code, HSE06 single point (5 atoms, 128 k-points): 9 s on 16 vCPUs (AMD EPYC).", "Our DFT code, HSE06 single point with band energies, 4 runs (5 atoms, 128 k-points, bands at 2 k-points): 16 to 19 s each on 16 vCPUs (AMD EPYC), summing to 69 s.", "Our DFT code, r²SCAN single point with band energies (5 atoms, 256 k-points, bands at 4 k-points): 5 s on 4 vCPUs (AMD EPYC).", "Our DFT code, r²SCAN DFPT permittivity and Born charges with their ground state (5 atoms, 5×5×5 k-mesh): 31 s on 4 vCPUs (AMD EPYC).", "Our DFT code, r²SCAN DFPT Γ-point phonons with their ground state (5 atoms, 5×5×5 k-mesh): 1.7 min on 4 vCPUs (AMD EPYC).", "pydefect, finite-size charge corrections, 23 runs: 2 to 3 s each on 4 vCPUs (AMD EPYC), summing to 49 s.", "Its runs, timed or not, include those on the perfect crystal, and any on an element, but not those behind its hull of competing phases."]}}